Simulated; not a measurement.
{"reaction": "BCl2(NSi2H6) → BCl2 + NSi2H6", "what": "Loss of NSi2H6 from dichloro(disilylamino)borane as a radical, in the gas", "ligands": {"NSi2H6": "disilylamido"}, "about": "Each species is calculated as one uncharged molecule in vacuum, in its lowest form found, whatever its form in a real solid, liquid or vapour. Molecules are chosen to fill series, and some have never been made.", "series": ["Loss of NSi2H6 from MCl2(NSi2H6) as a radical, in the gas", "Loss of X from BCl2X as a radical, in the gas"], "method": {"program": "The DFT code, in Gaussian basis sets, with all electrons and scalar relativity (X2C).", "structures": "Shapes, conformers and spins were searched with the learned potential OrbMol-v2. The lowest few of each spin were then relaxed in PBE0-D3(BJ), which also gave the harmonic vibrations. That used x2c-TZVPPall on C and H, and the energies' basis on other atoms.", "energies": "Single points on those structures, each with a search for lower electronic states, in x2c-TZVPPall (quadruple zeta from K on) with added diffuse functions, and with no counterpoise correction. Open shells are unrestricted, and so is a singlet where that lowers it. Each species has the spin that is lowest in ωB97M-V, which is the main method. ωB97M(2) is a double hybrid.", "CCSD(T)": "On restricted Hartree–Fock orbitals, in x2c-TZVPPall, plus MP2's change on going to x2c-QZVPPall with added diffuse functions. Hf to Hg instead have cc-pwCVTZ-PP and cc-pwCVQZ-PP, with core potentials. The valence is correlated, with any shells just under it, and the rest is frozen. It isn't extrapolated to a complete basis.", "thermal_terms": "An ideal gas at 1 bar, of rigid rotors with PBE0-D3(BJ)'s unscaled harmonic vibrations. The entropy of modes under about 100 cm⁻¹ is damped by Grimme's formula. Only one conformer counts, so entropies and free energies of floppy molecules are rough. All the methods share these terms, and the spin–orbit shift.", "charges_and_bond_orders": "Intrinsic charges and spin populations come from the DFT code's own form of intrinsic atomic orbitals, and bond orders are Wiberg–Mayer indices in similar orbitals.", "spin_orbit_coupling": "Only degenerate radicals' first-order lowering is counted, from their PBE0 orbitals, or for a free atom from the DFT code's built-in PBE atom."}, "check_against_measurements": "This reaction counts as unchecked, as the check had too few cases like it. On 36 measured main-group bond enthalpies (nearly all to H, halogens or alkyls, and none of them to Ga or In), ωB97M-V is off by a mean of 10 kJ/mol (3.1%), and passes the marks that were set beforehand.", "check_of_the_search": "Of 139 random reactions that were searched again, with 2.5 times the effort and other random starts, 0 of 263 species and 2 of 32 saddles came out over 4 kJ/mol lower. The largest fall in a barrier was 41 kJ/mol (13%). The reaction enthalpies moved by a mean of 0.1 kJ/mol (0.04%). That leaves out 1 whose repeat hadn't ended.", "products_less_reactants": {"enthalpy_at_298_K_kJ_per_mol": {"ωB97M-V": 575.9, "PBE0-D3(BJ)": 551.5, "r²SCAN-D4": 527.1, "ωB97M(2)": 577.8, "CCSD(T)": 570.1}, "agreement": "The 5 values agree on its sign. They span 51 kJ/mol, or 9% of ωB97M-V's.", "its_parts_kJ_per_mol": {"ωB97M-V electronic energy": 590.5, "spin–orbit shift": 0.0, "PBE0-D3(BJ) zero-point energy": -18.9, "heating to 298 K": 4.3}, "PBE0-D3(BJ)_entropy_at_298_K_J_per_mol_K": 209, "ωB97M-V_Gibbs_energy_at_1_bar_kJ_per_mol": {"298 K": 514, "500 K": 473, "700 K": 433}, "D3(BJ)_dispersion's_part_of_PBE0's_value_kJ_per_mol": 15.4}, "the_broken_bond_in_PBE0-D3(BJ)": {"ligand": "NSi2H6", "distances_Å": {"B–N": 1.401}, "bond_order": 1.27, "relaxed_force_constant_N_per_m": 593, "ligand's_intrinsic_charge_e": -0.05, "ligand's_Bader_charge_e": -0.71, "electronic_energy_to_part_the_unrelaxed_fragments_kJ_per_mol": 588, "their_relaxation_afterwards_kJ_per_mol": {"the rest": -8, "the ligand": -14}}, "ceilings_on_the_rate": {"method": "A rough ceiling, as no path was searched: the equilibrium constant, times the rate at which the two products would rejoin if every collision of hard spheres 5 Å across did so, and at most kT/h. A barrier to rejoining, a change of spin or the need to line up makes the real rate lower, perhaps by powers of ten. It's the forward rate alone, in the high-pressure limit, so a small molecule at a reactor's pressure can be far slower, and a surface far faster. The rates aren't checked against measurements, and an error of 10 kJ/mol changes one 8-fold at 300 °C. The methods share their entropies, whose error can be tenfold too, and isn't in the spread.", "200 °C": {"log10_of_the_rate_per_s": {"ωB97M-V": -43.0, "PBE0-D3(BJ)": -40.3, "r²SCAN-D4": -37.6, "ωB97M(2)": -43.2, "CCSD(T)": -42.4}, "spread_across_methods_in_powers_of_ten": 5.6, "in_ωB97M-V": {"set_by": "the products' parting", "ΔH_kJ_per_mol": 575, "log10_of_the_prefactor_of_exp(−ΔH/RT)_per_s": 20.5}}, "300 °C": {"log10_of_the_rate_per_s": {"ωB97M-V": -32.0, "PBE0-D3(BJ)": -29.8, "r²SCAN-D4": -27.5, "ωB97M(2)": -32.2, "CCSD(T)": -31.5}, "spread_across_methods_in_powers_of_ten": 4.6, "in_ωB97M-V": {"set_by": "the products' parting", "ΔH_kJ_per_mol": 574, "log10_of_the_prefactor_of_exp(−ΔH/RT)_per_s": 20.3}}, "400 °C": {"log10_of_the_rate_per_s": {"ωB97M-V": -24.3, "PBE0-D3(BJ)": -22.4, "r²SCAN-D4": -20.5, "ωB97M(2)": -24.4, "CCSD(T)": -23.8}, "spread_across_methods_in_powers_of_ten": 3.9, "in_ωB97M-V": {"set_by": "the products' parting", "ΔH_kJ_per_mol": 573, "log10_of_the_prefactor_of_exp(−ΔH/RT)_per_s": 20.2}}}, "species": [{"species": "BCl2(NSi2H6)", "name": "dichloro(disilylamino)borane", "formula": "H6BCl2NSi2", "spin": "singlet", "starts_relaxed": {"by the learned potential": 24, "by DFT, until clearly higher": 1}, "in_PBE0-D3(BJ)": {"bonds_to_the_centre": [{"ligand": "Cl", "count": 2, "distances_Å": {"B–Cl": 1.765}, "bond_order": 1.12, "relaxed_force_constant_N_per_m": 323, "ligand's_intrinsic_charge_e": -0.09}, {"ligand": "NSi2H6", "count": 1, "distances_Å": {"B–N": 1.401}, "bond_order": 1.27, "relaxed_force_constant_N_per_m": 593, "ligand's_intrinsic_charge_e": -0.05}], "angles_degrees": {"Cl–B–Cl": [117], "Cl–B–N": [121]}, "centre's_charge_e": {"intrinsic": 0.24, "Bader": 2.13}, "dipole_moment_D": 1.55, "highest_filled_level_eV": -8.49, "orbital_gap_eV": 7.72, "zero_point_energy_kJ_per_mol": 169.5, "entropy_at_298_K_J_per_mol_K": 387, "strongest_harmonic_infrared_bands_[cm⁻¹,km/mol]": [[952, 314], [973, 272], [1017, 459], [1342, 579], [2252, 356]], "atoms_Å": "B 0.000 0.000 0.000; Cl 0.859 0.724 -1.361; Cl -1.756 -0.129 -0.127; Si -0.236 -1.169 2.461; N 0.684 -0.454 1.135; Si 2.442 -0.291 1.193; H -0.960 -2.373 1.994; H -1.191 -0.183 3.016; H 0.744 -1.552 3.503; H 3.067 -1.058 0.092; H 2.829 1.136 1.105; H 2.878 -0.844 2.495"}}, {"species": "BCl2", "name": "boron dichloride", "formula": "BCl2", "spin": "doublet", "⟨S²⟩_in_ωB97M-V": 0.752, "starts_relaxed": {"by the learned potential": 8, "by DFT, until clearly higher": 3}, "in_PBE0-D3(BJ)": {"bonds_to_the_centre": [{"ligand": "Cl", "count": 2, "distances_Å": {"B–Cl": 1.719}, "bond_order": 1.35, "relaxed_force_constant_N_per_m": 373, "ligand's_intrinsic_charge_e": -0.01}], "angles_degrees": {"Cl–B–Cl": [125]}, "centre's_charge_e": {"intrinsic": 0.02, "Bader": 1.42}, "centre's_intrinsic_spin_population": 0.88, "dipole_moment_D": 0.28, "highest_filled_level_eV": -6.45, "orbital_gap_eV": 4.4, "zero_point_energy_kJ_per_mol": 11.9, "entropy_at_298_K_J_per_mol_K": 270, "strongest_harmonic_infrared_bands_[cm⁻¹,km/mol]": [[282, 1], [703, 19], [1008, 388]], "atoms_Å": "B 0.000 0.000 0.000; Cl -1.614 -0.338 0.486; Cl 0.955 -0.980 -1.041"}}, {"species": "NSi2H6", "name": "disilylaminyl radical", "formula": "H6NSi2", "smiles": "[SiH3][N][SiH3]", "spin": "doublet", "⟨S²⟩_in_ωB97M-V": 0.754}], "run_times": ["search over shapes, conformers and spins, with the learned potential OrbMol-v2, 3 runs (3 to 12 atoms): 9 to 39 s each on 4 vCPUs (AMD EPYC, Intel Xeon).", "PBE0-D3(BJ) relaxations and vibrations, in the DFT code, 3 runs (3 to 12 atoms): 34 to 135 s each on 4 vCPUs (AMD EPYC, Intel Xeon).", "single points in four functionals, with PBE0's charges and bond orders, in the DFT code, 3 runs (3 to 12 atoms): 13 to 66 s each on 4 vCPUs (AMD EPYC).", "CCSD(T) in a triple-zeta basis, and MP2 in a quadruple-zeta one, in the DFT code (12 atoms): 49 s on 16 vCPUs (AMD EPYC).", "CCSD(T) in a triple-zeta basis, and MP2 in a quadruple-zeta one, in the DFT code (3 atoms): 8 s on 4 vCPUs (AMD EPYC).", "CCSD(T) in a triple-zeta basis, and MP2 in a quadruple-zeta one, in the DFT code (9 atoms): 49 s on 8 vCPUs (AMD EPYC).", "PBE0-D3(BJ) single points of the two unrelaxed fragments, in the DFT code (9 atoms): 7 s on 4 vCPUs (AMD EPYC)."]}